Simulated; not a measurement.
{"formula": "CrSeBr", "space_group": "Pmmn", "property": "band gap", "method": {"name": "HSE06, without phonons or spin–orbit coupling", "program": "dft", "known_error": "In our tests on 44 magnetic insulators of 3d metals, HSE06 missed the measured gap, mostly an edge of absorption, by 0.7 eV on average, and was usually too wide."}, "notes": ["The least direct gap is taken within one spin.", "HSE06's band edges were sought on its k-mesh, at points where the ground state's bands lie at or near their edges, and where its own levels pointed to a narrower gap. So a place that symmetry doesn't fix is usually taken from those bands, and is only rough.", "HSE06 can hold up moments and open a false gap in a compound that is really a metal, as many with one d electron or a mixed valence are.", "Coordinates of k are in the reciprocal axes of the conventional cell.", "The remaining notes are on the crystal's structure and ground state.", "r²SCAN+rVV10 can choose the wrong magnetic order, or give one to a crystal that really has none."], "caution": "The crystal's structure or ground state is in some doubt; see the notes after the results.", "structure": {"origin_choice": 2, "cell": {"a": 3.613, "b": 5.032, "c": 7.791}, "sites": [["Cr", "2a", 0.25, 0.25, 0.1367], ["Se", "2b", 0.25, 0.75, 0.0866], ["Br", "2b", 0.25, 0.75, 0.639]], "relaxed_in": "r²SCAN+rVV10", "starting_structure": "a calculated one, made by putting other elements into a structure from the Materials Project or the Crystallography Open Database and relaxing it with the learned potential PET-OMat"}, "values": {"band_gap_eV": 1.06, "gap_type": "indirect, but nearly direct", "valence_top_at": "Γ", "conduction_bottom_at": "near k = (0, 0, 0.2)", "least_direct_gap_eV": 1.07, "least_direct_gap_at": "Γ"}, "ground_state": {"method": "r²SCAN+rVV10", "program": "dft", "energy_above_hull_meV_per_atom": 9, "band_gap_eV": 0.51, "magnetic_order": "ferromagnetic", "kind_of_order_is_decided_in_this_method": false}, "notes_on_the_results": {"notes": ["At their nearest, the two edges' k-points lie 0.16 Å⁻¹ apart.", "Both edges belong to the majority spin.", "The remaining notes are on the crystal's structure and ground state.", "The crystal lies 9 meV per atom above another structure of this formula, one from our own calculations in space group P3m1.", "The magnetic order is undecided, since the lowest states are too close to rank with confidence.", "The gap depends on the order: in r²SCAN+rVV10 and on the same k-points, another state, with opposed spins and no net moment, has a gap that is 0.15 eV wider."]}, "run_times": {"this_property": ["HSE06 single point with band energies (6 atoms, 64 k-points, bands at 2 k-points, spin-polarised): 32 s on 16 vCPUs (AMD EPYC)."]}}